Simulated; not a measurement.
{"formula": "Lu2MoO6", "space_group": "C2/c", "property": "band gap", "method": {"name": "HSE06, without phonons or spin–orbit coupling, but for the values that name the coupling", "program": "dft", "known_error": "In our tests on 25 oxides of early transition metals to which it gave 2 to 4 eV, HSE06 missed the measured gap, mostly an edge of absorption, by 0.4 eV on average, and was usually too wide."}, "notes": ["Coordinates of k are in the reciprocal axes of the conventional cell."], "caution": "The crystal's structure or ground state is in some doubt; see the notes after the results.", "structure": {"cell": {"a": 16.21, "b": 10.865, "c": 5.258, "beta": 108.73}, "sites": [["Lu", "4e", 0, 0.1055, 0.25], ["Lu", "4e", 0, 0.638, 0.25], ["Lu", "8f", 0.1663, 0.1164, 0.8761], ["Mo", "8f", 0.1553, 0.3616, 0.4375], ["O", "8f", 0.0706, 0.2338, 0.58], ["O", "8f", 0.0795, 0.4705, 0.487], ["O", "8f", 0.0913, 0.0207, 0.0793], ["O", "8f", 0.1065, 0.2809, 0.1261], ["O", "8f", 0.2281, 0.2961, 0.7456], ["O", "8f", 0.2384, 0.4493, 0.3623]], "relaxed_in": "r²SCAN", "starting_structure": "a calculated one from the Materials Project"}, "values": {"band_gap_eV": 3.19, "gap_type": "direct", "valence_top_at": "zone-boundary point k = (1, 0, 0)", "conduction_bottom_at": "zone-boundary point k = (1, 0, 0)", "least_direct_gap_eV": 3.19, "band_gap_with_spin_orbit_eV": 3.12}, "ground_state": {"method": "r²SCAN", "program": "dft", "energy_above_hull_meV_per_atom": 0, "band_gap_eV": 2.05, "magnetic_order": "none"}, "notes_on_the_results": {"notes": ["The valence bands are as high at Γ, to within 0.01 eV.", "The gap with spin–orbit coupling is HSE06's, less the 0.07 eV that the coupling takes from the gap in r²SCAN on this structure.", "The remaining notes are on the crystal's structure and ground state.", "Learned potentials relaxed some other structures of this formula and put them higher, and DFT didn't calculate them, so one may still be lower."]}, "run_times": {"this_property": ["HSE06 single point with band energies (36 atoms, 30 k-points, bands at 5 k-points): 60 s on 32 vCPUs (AMD EPYC).", "r²SCAN+SOC single point with band energies (36 atoms, 30 k-points, with a search for the band edges over many further k-points): 46 s on 16 vCPUs (AMD EPYC).", "Together these used 44 vCPU-minutes.", "Of these, the runs added for a study of the band edges with spin–orbit coupling (methods run: r²SCAN+SOC) used 12 vCPU-minutes.", "A calculation may also rest on runs that weren't added for it."]}}